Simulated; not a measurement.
{"formula": "Sc2CoPt9", "space_group": "P4/mmm", "property": "magnetic ground state among collinear orders", "method": {"name": "r²SCAN", "program": "dft", "known_error": "On metals of V to Ni other than oxides and halides in our tests, it told rightly whether a magnet has a net moment or is an antiferromagnet in 82 of 96, made strong magnets' net moments 14% too large on average, and gave moments to 13 of 22 that have no magnetic order. Its competing phases and elements may have used any of our builds. Put on one zero, their energies agreed within 0.13 meV per atom in nine of ten, but about one magnetic run in fifty ended in another state."}, "notes": ["The moments are spins alone, and a site's is that within a sphere whose radius is about 0.4 of its atom's shortest bond.", "A label such as Pt1 counts that element's sites, in the structure's order.", "The values with spin–orbit coupling rest on a further run, with no atom moved and the spins started along c. All the others leave it out.", "r²SCAN puts the magnetic metals Cr, Fe and Co too low in energy beside many of their compounds, so one that has been made can seem unstable, most of all where that element is among its competing phases.", "Plain r²SCAN's moments in the antiferromagnetic metals that we tested were about right where the measured ones are large, but 1 to 2 μB too high where those are about 2 μB or less. Plain r²SCAN also gives moments, small or large, to many metals that have no magnetic order."], "caution": "Some of these results are doubtful; see the notes after them.", "values": {"magnetic_order": "antiferromagnetic", "kind_of_order_is_decided_in_this_method": true, "net_moment_μB_per_formula_unit": 0.0, "site_moments_μB": {"Co": [2.4, -2.4], "Pt1": [0.23, -0.23], "Pt3": [0.05, -0.05], "Pt4": [0.16, -0.16]}, "with_spin_orbit": {"sizes_of_spin_moments_μB": {"Co": 2.41, "Pt": {"from": 0.0, "to": 0.27}}}, "without_it_on_the_same_k_points": {"sizes_of_spin_moments_μB": {"Co": 2.42, "Pt": {"from": 0.0, "to": 0.27}}}, "list_of_orders": [{"order": "the ground state's order (spins opposed in none of the Co–Co pairs at 3.94 Å and all at 11.87 Å)", "energy_meV_per_magnetic_atom": -5.4}, {"order": "parallel spins", "energy_meV_per_magnetic_atom": 0}, {"order": "spins opposed in all of the Co–Co pairs at 3.94 Å and all at 11.87 Å", "energy_meV_per_magnetic_atom": 15.9}, {"order": "spins opposed in half of the Co–Co pairs at 3.94 Å and all at 11.87 Å", "energy_meV_per_magnetic_atom": 17.2}]}, "structure": {"cell": {"a": 3.943, "c": 11.845}, "sites": [["Sc", "2g", 0, 0, 0.3306], ["Co", "1a", 0, 0, 0], ["Pt", "1c", 0.5, 0.5, 0], ["Pt", "2e", 0, 0.5, 0.5], ["Pt", "2h", 0.5, 0.5, 0.3307], ["Pt", "4i", 0, 0.5, 0.1606]], "relaxed_in": "r²SCAN", "starting_structure": "a calculated one from the Alexandria database"}, "ground_state": {"method": "r²SCAN", "program": "dft", "energy_above_hull_meV_per_atom": 14}, "notes_on_the_results": {"notes": ["By their coarse meshes of k-points, the list's energies can be several meV off.", "Spins are parallel out to 11.83 Å, and opposed in all of the Co–Co pairs at 11.85 Å and in none at 12.47 Å. The spins form alternating (001) layers, 11.8 Å apart.", "This is the lowest state found from eight collinear starts. The list's distances and energies, per Co, are from rougher runs with fewer k-points, on the structure relaxed from parallel spins. With the two compared states relaxed and with the full k-points, this state lies 8.2 meV per Co below parallel spins. The list leaves out further states, from +21 up."]}}